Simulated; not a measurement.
{"formula": "Ca2V2O7", "space_group": "P-1", "property": "core-level binding energy in X-ray photoemission", "of": {"line": "O 1s"}, "method": {"name": "HSE06 without the valence electrons' spin–orbit coupling, with a core electron taken out of one atom in a supercell of 88 atoms, and the valence electrons relaxed (ΔSCF)", "program": "dft", "known_error": "In our tests without moments, this calculation in HSE06 missed 25 measured lines of B to Ti by 0.45 eV on average, mostly on the low side."}, "notes": ["The hole leaves the supercell charged. The DFT code adds 0.52 eV for its periodic images, with the electrons' permittivity of 3.4 to 4.2 that it gives in r²SCAN.", "Counted from the valence band's top, an energy tells as much of that top as of the atom's charge, and a spectrum that is counted from the Fermi level would lie higher.", "The sites of O are numbered as the structure lists them, and a value without a site is the mean over its atoms.", "The energies are the calculation's own, with no measured line to set their scale. In the supercell, the DFT code's search for a lower state of the electrons was off. Satellites, vibrations and surfaces are left out.", "The remaining notes are on the crystal's structure and ground state.", "In our tests on thirteen oxides of pentavalent V, the gap in r²SCAN was from 13% narrower than the measured one to 30% wider, and more often wider."], "values": {"binding_energy_from_the_valence_band_top_eV": 526.35, "binding_energy_from_the_valence_band_top_by_site_eV": {"O1": 526.41, "O2": 526.31, "O3": 526.29, "O4": 526.46, "O5": 526.36, "O6": 526.24, "O7": 526.4}, "counted_from": "the valence band's top"}, "structure": {"cell": {"a": 6.662, "b": 6.943, "c": 7.023, "alpha": 85.81, "beta": 63.82, "gamma": 82.68}, "sites": [["Ca", "2i", 0.2361, 0.4482, 0.2375], ["Ca", "2i", 0.244, 0.841, 0.8292], ["V", "2i", 0.2246, 0.9493, 0.3447], ["V", "2i", 0.3021, 0.3334, 0.7338], ["O", "2i", 0.0384, 0.9044, 0.6299], ["O", "2i", 0.1403, 0.1807, 0.9213], ["O", "2i", 0.1555, 0.4464, 0.6037], ["O", "2i", 0.2546, 0.7862, 0.1711], ["O", "2i", 0.3643, 0.5061, 0.8604], ["O", "2i", 0.3885, 0.1295, 0.238], ["O", "2i", 0.4524, 0.8, 0.4364]], "relaxed_in": "r²SCAN", "starting_structure": "a calculated one from the Materials Project"}, "ground_state": {"method": "r²SCAN", "program": "dft", "energy_above_hull_meV_per_atom": 0, "magnetic_order": "none"}, "notes_on_the_results": {"notes": ["The same calculation in plain r²SCAN gives a mean of 527.76 eV. Part of that difference is the core's own, and alike in all of the element's crystals."]}, "run_times": {"this_property": ["HSE06 single point (22 atoms, 32 k-points): 34 s on 16 vCPUs (AMD EPYC).", "r²SCAN DFPT permittivity and Born charges with their ground state (22 atoms, 36 k-points, further k-points of its own for the field's response): 14 s on 16 vCPUs (AMD EPYC).", "pydefect, image-charge correction: 1 s on 4 vCPUs (Intel Xeon).", "HSE06 ΔSCF core-level binding energy from a ground state and a spin-polarised core-hole run, 7 runs (88 atoms, 8 k-points): 35 to 85 min each on 32 vCPUs, summing to 7.5 h.", "r²SCAN single point (22 atoms, 32 k-points): 10 s on 4 vCPUs (AMD EPYC).", "r²SCAN ΔSCF core-level binding energy from a ground state and a spin-polarised core-hole run, 7 runs (88 atoms, 8 k-points): 2.5 to 2.8 min each on 16 vCPUs (AMD EPYC), summing to 18 min.", "Together these used 246 vCPU-hours."]}}